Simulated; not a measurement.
{"material": "amorphous As₄₀Se₄₀Te₂₀", "nominal_atomic_percent": {"As": 40.0, "Se": 40.0, "Te": 20.0}, "how_its_cells_were_made": "A learned potential (a NEP) cooled 6 melts of about 100 atoms (starting temperature 1200 K) at 0.7 K/ps, under 0.3 GPa, and another, PET-MAD, annealed them. VASP, in r²SCAN+rVV10 without spin, then relaxed each glass's atoms and volume at 0 K. The melts were cooled under a load, which was chosen to bring six trial glasses near their measured densities. So fast a quench leaves more disorder than a real glass has, and the composition may really crystallise or unmix.", "cell": "Number 4 of 6. One cell's values scatter about the glass's.", "atoms_in_the_cell": {"As": 40, "Se": 40, "Te": 20}, "structure": {"method": "A learned potential's quench, last relaxed in r²SCAN+rVV10 by our DFT code.", "cubic_cell_side_angstrom": 14.432, "positions_angstrom": {"As": [[3.25, 6.67, 4.11], [4.95, 5.64, 10.33], [12.98, 3.8, 13.89], [7.9, 9.69, 10.3], [6.03, 4.26, 12.1], [4.03, 12.43, 9.63], [11.74, 1.23, 5.52], [8.77, 4.69, 9.93], [3.93, 5.13, 0.64], [10.89, 3.35, 4.47], [12.29, 1.55, 8.61], [10.24, 0.02, 11.41], [4.66, 0.75, 7.91], [12.73, 14.21, 11.31], [10.29, 10.26, 7.98], [2.18, 4.05, 6.36], [0.82, 0.77, 13.64], [11.12, 1.07, 1.85], [13.74, 8.17, 1.33], [9.53, 14.09, 0.47], [1.04, 8.06, 8.21], [0.89, 3.66, 2.34], [13.88, 11.38, 6.41], [7.04, 0.21, 4.98], [10.57, 6.82, 13.74], [10.11, 4.91, 0.82], [13.94, 11.11, 14.03], [9.06, 3.83, 6.12], [0.63, 14.42, 4.59], [3.94, 10.8, 3.24], [1.18, 9.83, 11.16], [6.32, 12.12, 0.86], [7.46, 5.78, 3.15], [8.09, 13.21, 2.25], [4.23, 2.54, 12.36], [7.83, 11.75, 11.64], [8.36, 11.15, 4.92], [1.94, 2.71, 9.53], [5.41, 9.3, 10.17], [4.07, 14.31, 3.24]], "Se": [[9.44, 11.3, 2.76], [4.33, 4.75, 2.99], [9.74, 6.51, 3.57], [0.84, 13.34, 6.74], [5.63, 14.2, 9.89], [10.69, 3.13, 13.68], [1.02, 1.16, 1.5], [4.23, 3.01, 8.74], [13.97, 2.1, 5.13], [4.24, 2.75, 0.32], [7.75, 5.18, 0.78], [10.21, 12.04, 11.27], [5.01, 9.83, 6.27], [11.39, 14.03, 3.82], [12.11, 9.78, 0.74], [10.2, 9.76, 5.64], [6.92, 6.02, 8.98], [2.85, 9.74, 5.18], [13.16, 2.11, 10.8], [0.81, 7.51, 10.52], [8.02, 11.08, 8.31], [1.04, 9.2, 14.34], [2.42, 12.6, 2.63], [9.98, 0.96, 9.2], [6.67, 1.61, 6.99], [7.18, 3.86, 4.57], [8.75, 13.3, 6.03], [12.97, 14.34, 13.69], [0.94, 4.57, 8.34], [13.39, 10.65, 11.72], [1.29, 10.41, 8.82], [12.74, 6.11, 13.03], [1.53, 5.33, 0.68], [2.69, 1.28, 4.64], [7.46, 2.89, 10.77], [5.19, 13.09, 5.04], [4.62, 11.12, 11.54], [9.36, 2.32, 2.94], [13.0, 4.15, 1.88], [12.17, 5.11, 10.12]], "Te": [[6.5, 8.96, 2.18], [6.2, 8.05, 4.84], [4.15, 5.8, 6.39], [2.11, 4.0, 11.8], [12.97, 7.88, 7.27], [2.16, 12.86, 13.4], [11.87, 4.0, 7.77], [7.7, 1.52, 0.24], [0.02, 8.97, 3.8], [1.76, 13.3, 10.7], [8.85, 6.62, 11.79], [3.87, 9.05, 1.26], [5.94, 14.1, 13.61], [11.3, 7.45, 9.47], [0.8, 5.62, 4.75], [4.97, 7.63, 12.11], [7.84, 10.44, 13.91], [9.53, 6.44, 6.1], [13.3, 11.51, 3.78], [11.85, 12.42, 7.75]]}}, "density": {"method": "The volume that VASP's r²SCAN+rVV10 gave after the learned potential's quench.", "known_error": "It was about 4% under the measured density in 32 chalcogenide glasses and films.", "g_per_cm3": 4.81}, "thermal_conductivity": {"method": "Calculated by the harmonic theory of Allen and Feldman, in r²SCAN+rVV10 without spin, by our plane-wave PAW DFT code. That relaxed the cell's atoms again at its volume, to 0.003 eV/Å, and found its force constants by perturbation theory, at 300 eV and Γ. They were interpolated to 4×4×4 wavevectors, with the long-ranged forces of the Born charges. A mode's diffusivity sums its couplings to the others by the heat flux, and we gave that sum's delta function a Gaussian's standard deviation of 0.35 meV, which is four spacings of the lower half of the modes. The modes have Bose–Einstein statistics, and the structure is frozen at every temperature. Anharmonicity, the long free paths of sound waves, any electrons' heat and a film's interfaces are left out.", "known_error": "It usually reads low, and it failed its check on changes. For about 35 chalcogenide glasses and films at room temperature, it gave a median of about 0.75 of the measured value, and 0.6 to 1.15 for eight in ten. Most bulk selenides read about 0.7, as did Ge₂Sb₂Te₅, the best-measured film, while one laboratory's films and two Te-rich glasses mostly read high. It followed the changes among bulk Ge–Ga–Se glasses, but among like tellurides it did worse than assuming none. Other temperatures are unchecked, and many such glasses soften or crystallise below 600 K.", "at_300_k_w_per_m_k": 0.135, "along_x_y_and_z_at_300_k_w_per_m_k": [0.139, 0.132, 0.135], "by_temperature_w_per_m_k": {"100 K": 0.124, "150 K": 0.13, "200 K": 0.133, "250 K": 0.134, "300 K": 0.135, "400 K": 0.136, "500 K": 0.136, "600 K": 0.137}}, "dielectric_response": {"method": "Perturbation theory in r²SCAN+rVV10 by our DFT code, on one shifted k-point, with the ions' part from the harmonic modes at Γ. One soft mode can dominate that part in a cell.", "known_error": "These weren't checked against measurements, and defect levels in a quenched cell's gap can inflate them. In 99 chalcogenide cells the electronic constant was a median 6% above that of a method in VASP, and the static one 9%.", "electronic_dielectric_constant": 10.5, "static_dielectric_constant": 15.3, "mean_born_charges_e": {"As": 1.49, "Se": -1.25, "Te": -0.49}}, "run_times": ["r²SCAN+rVV10 relaxation, perturbation theory with a field and Allen–Feldman sums in our DFT code (100 atoms): 1,278 s on 16 vCPUs (AMD EPYC)."]}